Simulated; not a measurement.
{"material": "GaN with Sr on 8.33% of the cation sites and Ti on 8.33% of the cation sites, stress-free", "series": ["GaN with 4 X on cation sites and 4 Ti on cation sites, in a cell of 48 formula units, stress-free: the element X changes", "GaN with n Sr on cation sites and n Ti on cation sites, in a cell of 48 formula units, stress-free: the number n changes", "GaN with 4 Sr on cation sites and 4 X on cation sites, in a cell of 48 formula units, stress-free: the element X changes"], "method": "Plane-wave PAW DFT in our DFT code, with static nuclei, in a neutral periodic cell of 48 formula units, Ga40Sr4Ti4N48. Structures were searched with the learned potential PET-MAD, which also proposed the steps, and relaxed on r²SCAN+rVV10's forces at the k-point (¼, ¼, ¼). Values in r²SCAN, PBEsol and LDA are each relaxed again in that functional, on its own lattice, and HSE06's are single points on the r²SCAN+rVV10 structures. Energies, gaps and charges are taken on four k-points that include Γ, after a search for lower electronic states, which also tries spin in the main method, and in the others if the gap is narrow. A gap is between the last filled and the first empty level there, a defect's included. The smooth cutoff is centred at 570 eV, or 510 eV in HSE06. The cell's size and c/a are free, and it keeps its hexagonal shape. The cations are in one fixed quasi-random arrangement. Coordinations are Hoppe's effective ones, with their weighted bond lengths. The dopants' and vacancies' sites aren't searched again in the reversed state, so it can differ in energy. Uniform reversal is a climbing elastic band on which the columns of atoms along c are held in step. The atoms are otherwise free. A barrier is its top over the starting state. That top wasn't tested for a second unstable direction, so a lower way may lie beside it. The polarisation is half the charge that a reversal moves along c, by Berry phases. Those phases, and the images' and the reversed state's energies, are at (¼, ¼, ¼). The steepest slope is the field along c at which the band's own path would run downhill throughout. Nothing is relaxed in a field, so it only estimates the intrinsic coercive field. Real films switch by nuclei and moving walls, at lower fields. The free path holds no atoms, and its barrier depends on the cell's size. It was searched with PET-MAD, on which its way between the saddles rests. The other methods have only the saddle that is highest in the main one.", "known_errors": ["The checks against measurements give mean differences, for r²SCAN+rVV10 unless another method is named. Our marks were set beforehand. A value's is in brackets, and changes between compositions or stresses have to be within 50% of their size, with 80% going the right way.", "The polarisation, against the remanent one of AlScN, AlBN, AlYN, AlGdN, GaScN and ZnMgO films: 7% off on 15 values (mark 10%); the changes are 37% off; 6 of 6 go the right way. This met our marks.", "The steepest slope of a uniform reversal's energy against its polarisation, in stress-free cells, against alloy films' coercive fields: 4.0 times as large on 9 values (mark 50%). This missed our marks. In clamped AlScN it's 6 times. Films switch by nuclei and moving walls.", "That slope's relative changes, against those of coercive fields: the changes are 39% off; 12 of 14 go the right way. This met our marks.", "Barriers have no measured values. Other dopants weren't checked, nor the effects of vacancies.", "VASP's r²SCAN+rVV10 differs by 1% on 6 barriers (of 228 meV per formula unit on average).", "In undoped crystals, on 24 barriers (of 409 meV per formula unit on average), the differences from the RPA are 3% for r²SCAN+rVV10, 4% for r²SCAN, 8% for PBEsol, 4% for LDA and 2% for HSE06.", "The free path is searched twice, the second time harder, and the lower sound one is kept. ", "Our DFT code warns that the Berry phases' mesh is coarse, but 2×2×4 k-points changed 7 polarisations by 0.2% at most.", "Another quasi-random arrangement of the dopants changed 12 uniform barriers by 4% on average, and 19 meV per formula unit at most."], "starting_state": {"r²SCAN+rVV10": {"a_A": 3.253, "c_A": 5.237, "c_over_a": 1.61, "mean_u": 0.3799, "least_and_most_buckling_of_a_column_A": [0.34, 0.73], "volume_per_cation_site_A3": 23.99, "by_element": {"Ga": {"coordination": 3.9, "bond_A": 1.952, "bader_charge_e": 1.65}, "Sr": {"coordination": 4.0, "bond_A": 2.384, "bader_charge_e": 1.45}, "Ti": {"coordination": 4.0, "bond_A": 1.951, "bader_charge_e": 2.05}, "N": {"coordination": 3.7, "bond_A": 1.955, "bader_charge_e": -1.66}}}, "gap_eV": {"r²SCAN+rVV10": 1.86, "HSE06": 2.78}}, "uniform_reversal": {"by the layered hexagonal structure": {"motion": "Each buckled layer flattens, and buckles the other way.", "barrier_meV_per_formula_unit": {"r²SCAN+rVV10": 395.4, "r²SCAN": 402.7, "PBEsol": 364.6, "LDA": 376.5, "HSE06": 401.4}, "polarisation_uC_per_cm2": {"r²SCAN+rVV10": 126.9, "r²SCAN": 126.4, "PBEsol": 126.6, "LDA": 129.1}, "steepest_slope_as_a_field_there_and_back_MV_per_cm": {"r²SCAN+rVV10": [37.0, 36.7], "r²SCAN": [37.0, 37.1], "PBEsol": [34.8, 34.8], "LDA": [36.0, 35.8]}, "reversed_state's_energy_meV_per_formula_unit": {"r²SCAN+rVV10": 14.2, "r²SCAN": 13.8, "PBEsol": 12.3, "LDA": 13.2}, "r²SCAN+rVV10": {"anions'_mean_travel_against_the_cations_A": 1.266, "effective_charge_of_an_anion_over_that_travel_e": -3.0, "images": {"charge_switched_uC_per_cm2": [0.0, 4.5, 13.8, 30.3, 56.3, 89.8, 127.3, 165.2, 199.3, 225.1, 240.7, 249.5, 253.9], "energy_meV_per_formula_unit": [0.0, 16.9, 68.5, 151.5, 258.3, 355.8, 395.3, 356.1, 260.0, 157.3, 79.0, 30.4, 14.2], "largest_force_left_eV_per_A": 0.07}}, "top": {"r²SCAN+rVV10": {"a_A": 3.399, "c_A": 4.682, "c_over_a": 1.378, "mean_u": 0.5015, "least_and_most_buckling_of_a_column_A": [-0.04, 0.0], "volume_per_cation_site_A3": 23.42, "by_element": {"Ga": {"coordination": 3.7, "bond_A": 1.966, "bader_charge_e": 1.67}, "Sr": {"coordination": 4.7, "bond_A": 2.355, "bader_charge_e": 1.41}, "Ti": {"coordination": 4.5, "bond_A": 1.998, "bader_charge_e": 2.07}, "N": {"coordination": 3.5, "bond_A": 1.974, "bader_charge_e": -1.68}}}, "gap_eV": {"r²SCAN+rVV10": 1.63, "HSE06": 2.39}}}}, "lowest_free_path_found": {"search": "PET-MAD relaxed 10 paths, towards 1 reversed state. The one that was kept, by its r²SCAN+rVV10 top, began as the route by the layered hexagonal structure, taken by single columns. It has 22 high summits in PET-MAD, of which r²SCAN+rVV10 refined 2.", "barrier_meV_per_formula_unit": {"r²SCAN+rVV10": 87.9, "r²SCAN": 83.9, "PBEsol": 81.5, "LDA": 86.9, "HSE06": 81.3}, "r²SCAN+rVV10": {"barrier_eV_per_cell": 4.22, "barrier_over_the_lowest_uniform_one": 0.22, "columns_at_the_top": {"under a fifth of the way": 5, "on their way": 1, "over four fifths of the way": 18}}, "top": {"r²SCAN+rVV10": {"a_A": 3.27, "c_A": 5.266, "c_over_a": 1.61, "mean_u": 0.5667, "least_and_most_buckling_of_a_column_A": [-0.73, 0.71], "volume_per_cation_site_A3": 24.39, "by_element": {"Ga": {"coordination": 3.9, "bond_A": 1.949, "bader_charge_e": 1.65}, "Sr": {"coordination": 4.1, "bond_A": 2.39, "bader_charge_e": 1.45}, "Ti": {"coordination": 4.1, "bond_A": 1.951, "bader_charge_e": 2.05}, "N": {"coordination": 3.7, "bond_A": 1.953, "bader_charge_e": -1.66}}}, "gap_eV": {"r²SCAN+rVV10": 1.73, "HSE06": 2.66}}}, "changes": {"from": "GaN, stress-free", "the barrier to uniform reversal by the layered hexagonal structure, in meV per formula unit": {"r²SCAN+rVV10": -94.8, "r²SCAN": -92.7, "PBEsol": -103.5, "LDA": -110.5, "HSE06": -88.3, "methods_agree_on_the_sign": "yes"}, "the barrier on the lowest free path found, in meV per formula unit": {"r²SCAN+rVV10": -38.3, "r²SCAN": -36.1, "PBEsol": -37.0, "LDA": -39.7, "HSE06": -35.1, "methods_agree_on_the_sign": "yes"}, "the polarisation that reverses by the layered hexagonal structure, in μC/cm²": {"r²SCAN+rVV10": -7.3, "r²SCAN": -7.1, "PBEsol": -7.1, "LDA": -7.5, "methods_agree_on_the_sign": "yes"}}, "r²SCAN+rVV10_structure_at_the_top_by_the_layered_hexagonal_structure": {"cell_A": [[10.197, 0.0, 0.0], [0.0, 11.775, 0.0], [0.0, 0.0, 9.364]], "fractional_positions": {"Ga": "0.0039 0.9992 0.9777; 0.1644 0.2474 0.9741; 0.9986 0.1668 0.2162; 0.1637 0.4135 0.2190; 0.9933 0.9998 0.4611; 0.1577 0.2534 0.4647; 0.9954 0.1674 0.7226; 0.1555 0.4059 0.7149; 0.0047 0.4999 0.9717; 0.1620 0.7531 0.9681; 0.0017 0.6658 0.2201; 0.1639 0.9175 0.2231; 0.9935 0.4998 0.4664; 0.1562 0.7470 0.4743; 0.9958 0.6645 0.7199; 0.1549 0.9217 0.7177; 0.3273 0.9947 0.9759; 0.4950 0.2537 0.9794; 0.3300 0.1695 0.2175; 0.4969 0.4189 0.2195; 0.5006 0.2544 0.4608; 0.3284 0.1606 0.7254; 0.3266 0.4976 0.9566; 0.5019 0.7442 0.9662; 0.5000 0.9157 0.2219; 0.5129 0.7449 0.4757; 0.5087 0.9209 0.7176; 0.8351 0.2582 0.9671; 0.6663 0.1712 0.2206; 0.6747 0.9978 0.4625; 0.8321 0.2501 0.4698; 0.6698 0.1632 0.7172; 0.8416 0.4196 0.7213; 0.6708 0.5037 0.9659; 0.8428 0.7456 0.9725; 0.8358 0.9181 0.2153; 0.6720 0.5018 0.4760; 0.8373 0.7527 0.4654; 0.6867 0.6758 0.7209; 0.8408 0.9168 0.7215", "Sr": "0.3344 0.0037 0.4706; 0.5110 0.4070 0.7239; 0.3340 0.6767 0.7209; 0.6653 0.0039 0.9706", "Ti": "0.3305 0.6639 0.2199; 0.3251 0.4948 0.4719; 0.8354 0.4161 0.2181; 0.6698 0.6659 0.2205", "N": "0.9984 0.0044 0.2196; 0.1620 0.2496 0.2089; 0.9971 0.1669 0.4683; 0.1522 0.4165 0.4553; 0.9969 0.0069 0.7202; 0.1600 0.2452 0.7303; 0.9938 0.1672 0.9714; 0.1668 0.4158 0.9789; 0.9982 0.4982 0.2189; 0.1688 0.7466 0.2183; 0.9962 0.6610 0.4581; 0.1401 0.9032 0.4561; 0.0025 0.4995 0.7199; 0.1360 0.7642 0.7267; 0.0037 0.6610 0.9827; 0.1627 0.9152 0.9865; 0.3316 0.0034 0.2070; 0.4962 0.2530 0.2221; 0.3277 0.2004 0.4705; 0.5055 0.4249 0.4551; 0.3285 0.9916 0.7402; 0.4996 0.2148 0.7201; 0.3316 0.1672 0.9735; 0.4944 0.4254 0.9898; 0.3261 0.4997 0.2423; 0.5015 0.7408 0.2225; 0.3329 0.6648 0.4572; 0.5256 0.9004 0.4546; 0.3078 0.4851 0.6873; 0.5364 0.7621 0.7227; 0.3307 0.6594 0.9911; 0.4756 0.8983 0.9861; 0.6699 0.0028 0.2337; 0.8378 0.2553 0.2239; 0.6672 0.1702 0.4551; 0.8314 0.4164 0.4580; 0.6773 0.0009 0.6997; 0.8315 0.2558 0.7152; 0.6677 0.2006 0.9824; 0.8386 0.4222 0.9825; 0.6693 0.4999 0.2158; 0.8343 0.7495 0.2237; 0.6754 0.6623 0.4535; 0.8365 0.9144 0.4633; 0.6991 0.5184 0.7280; 0.8435 0.7541 0.7153; 0.6723 0.6679 0.9886; 0.8585 0.9018 0.9749"}}, "run_times": ["one route's r²SCAN+rVV10 relaxations and elastic bands in our DFT code, with starts and steps from PET-MAD (96 atoms): 1,342 s on 8 vCPUs (Intel Xeon).", "a search for paths with PET-MAD, and its r²SCAN+rVV10 saddles in our DFT code, 2 runs (96 atoms): 2,926 to 4,200 s each on 16 vCPUs (AMD EPYC, Intel Xeon).", "r²SCAN+rVV10 single points in our DFT code, with a search for lower electronic states and Bader charges (96 atoms): 1,894 s on 8 vCPUs (Intel Xeon).", "the phases, bands and saddle relaxed again in r²SCAN, in our DFT code, with steps from PET-MAD (96 atoms): 617 s on 8 vCPUs (Intel Xeon).", "r²SCAN single points in our DFT code, with a search for lower electronic states (96 atoms): 607 s on 8 vCPUs (Intel Xeon).", "the phases, bands and saddle relaxed again in PBEsol, in our DFT code, with steps from PET-MAD (96 atoms): 491 s on 8 vCPUs (Intel Xeon).", "PBEsol single points in our DFT code, with a search for lower electronic states (96 atoms): 99 s on 8 vCPUs (Intel Xeon).", "the phases, bands and saddle relaxed again in LDA, in our DFT code, with steps from PET-MAD (96 atoms): 745 s on 8 vCPUs (Intel Xeon).", "LDA single points in our DFT code, with a search for lower electronic states (96 atoms): 167 s on 8 vCPUs (Intel Xeon).", "HSE06 single points in our DFT code, with a search for lower electronic states (96 atoms): 44 s on one H100.", "r²SCAN+rVV10 single points in our DFT code, with a search for lower electronic states and Berry phases (96 atoms): 1,214 s on 8 vCPUs (Intel Xeon).", "r²SCAN single points in our DFT code, with a search for lower electronic states and Berry phases (96 atoms): 550 s on 8 vCPUs (Intel Xeon).", "PBEsol single points in our DFT code, with a search for lower electronic states and Berry phases (96 atoms): 244 s on 8 vCPUs (Intel Xeon).", "LDA single points in our DFT code, with a search for lower electronic states and Berry phases (96 atoms): 153 s on 8 vCPUs (Intel Xeon)."]}